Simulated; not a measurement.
{"formula": "NaCu2PdCl6", "space_group": "R-3", "property": "relaxed structure and formation energy", "method": {"name": "r²SCAN", "program": "dft", "known_error": "On oxides and halides in our tests, it missed measured formation enthalpies by 0.07 eV per atom and volumes by 1% on average. Its competing phases and elements may have used any of our builds. Put on one zero, their energies agreed within 0.13 meV per atom in nine of ten, but about one magnetic run in fifty ended in another state."}, "notes": ["A learned potential took the relaxation's first steps, and DFT finished it. No distortion of lower symmetry was looked for, except any that an order of spins or orbitals brings, so the crystal may be unstable against one.", "The hull is built from a list of measured and predicted phases of these elements, in the same method. Most of those were relaxed by a learned potential and then loosely by DFT, which in a few left the potential's cell as it was.", "In our tests the cohesive energies of 22 transition metals missed by 0.4 eV per atom on average, and a compound carries its elements' errors in proportion.", "The states at the Fermi level are averaged over about 0.1 eV.", "The formation energy is relative to bcc Na, fcc Cu, fcc Pd (ferromagnetic in r²SCAN, unlike the real metal; the moments lower that metal by about 10 meV per Pd atom) and Cl₂ molecules.", "Our list of phases has no other structure of this formula, so none was compared.", "r²SCAN binds monovalent Cu in halides too weakly against divalent Cu and the metal, by 0.3 to 0.5 eV for each Cu atom in our tests against measurement. So it makes the real CuCl, CuBr and CuI unstable, and halides with less Cu too stable.", "Without a U, r²SCAN can turn an insulating oxide or halide with moments into a metal.", "r²SCAN can give a metal moments that are too large, or that the real one lacks, and can choose the wrong order."], "caution": "Some of these results are doubtful; see the notes after them.", "values": {"formation_energy_eV_per_atom": -0.915, "energy_above_hull_meV_per_atom": 63, "cohesive_energy_eV_per_atom": 2.99, "band_gap_eV": 0.0, "states_at_fermi_level_per_eV_per_atom": 0.42, "unenhanced_sommerfeld_coefficient_mJ_per_K2_per_mol_of_atoms": 0.99, "density_g_per_cm3": 3.5, "volume_Å3_per_atom": 22.24, "magnetic_order": "ferromagnetic", "kind_of_order_is_decided_in_this_method": false, "net_moment_μB_per_formula_unit": 1.0, "dimensions_of_bonding": 3, "is_polar": false, "nearest_neighbours_Å": {"Cu–Cl": 2.2, "Pd–Cl": 2.48, "Na–Cl": 2.79}, "neighbours": {"Na": "6 Cl at 2.79 Å [NaCl₆ octahedron]", "Cu": "3 Cl at 2.20 Å [CuCl₃ trigonal plane]", "Pd": "6 Cl at 2.48 Å [PdCl₆ octahedron]", "Cl": "1 Cu at 2.20 Å, 1 Pd at 2.48 Å (Cu–Cl–Pd 116°) and 1 Na at 2.79 Å"}, "shortest_distances_of_other_pairs_Å": {"Cu–Pd": 3.97}, "lowest_mixture_of_other_formulas": [{"formula": "Cu3Cl4", "space_group": "I-42m", "share_of_atoms": 0.35, "formation_energy_eV_per_atom": -0.693, "structure_is_from": "OQMD"}, {"formula": "Na2PdCl4", "space_group": "P4/ncc", "share_of_atoms": 0.35, "formation_energy_eV_per_atom": -1.488, "structure_is_from": "the Materials Project"}, {"formula": "CuCl2", "space_group": "C2/m", "share_of_atoms": 0.15, "formation_energy_eV_per_atom": -0.755, "structure_is_from": "the Materials Project"}, {"formula": "PdCl2", "space_group": "R-3", "share_of_atoms": 0.15, "formation_energy_eV_per_atom": -0.67, "structure_is_from": "the Materials Project"}], "energy_above_that_mixture_meV_per_atom": 63}, "structure": {"cell": {"a": 6.474, "c": 18.383}, "sites": [["Na", "3a", 0, 0, 0], ["Cu", "6c", 0, 0, 0.239], ["Pd", "3b", 0, 0, 0.5], ["Cl", "18f", 0.0075, 0.3161, 0.4223]], "relaxed_in": "r²SCAN", "before_relaxation": {"source": "a calculated one from the Alexandria database", "space_group": "R-3", "cell": {"a": 6.539, "c": 18.941}, "sites": [["Na", "3a", 0, 0, 0], ["Cu", "6c", 0, 0, 0.2383], ["Pd", "3b", 0, 0, 0.5], ["Cl", "18f", 0.0109, 0.316, 0.4237]]}}, "notes_on_the_results": {"notes": ["Through its 6 Cl, Na shares corners with 6 Cu and 6 Pd. Through its 3 Cl, Cu shares corners with 3 Na and 3 Pd. Through its 6 Cl, Pd shares corners with 6 Na and 6 Cu.", "The magnetic order is undecided, since the lowest states are too close to rank with confidence.", "The Pd ions lie on a symmetry axis and, by a rough count from the net moment, may have their d level partly filled. Uniform strains that split it led to no clearly lower state, but no run started from a Jahn–Teller distortion that alternates from ion to ion. So r²SCAN could have missed a gap that needs such a distortion, or an order of the orbitals or charges."]}, "run_times": {"relaxation_and_ground_state": ["The learned potential PET-MAD, first guess at the structure, which DFT may not use (10 atoms): 12 s on 4 vCPUs (AMD EPYC).", "r²SCAN single point, 7 runs (10 atoms): from 12 s (50 k-points, spin-polarised) to 35 s (5×5×5 k-mesh, spin-polarised, light settings) on 4 vCPUs (Intel Xeon), summing to 2.3 min.", "r²SCAN single point, 17 runs (spin-polarised): from 4 s (20 atoms, 64 k-points, light settings) to 2.2 min (40 atoms, 128 k-points) on 16 vCPUs, summing to 8.3 min.", "r²SCAN relaxation (10 atoms, 200 k-points, spin-polarised, 5 steps): 15 s on 16 vCPUs (Intel Xeon).", "r²SCAN single point with band energies, 3 runs (10 atoms, 8×8×8 k-mesh, spin-polarised): from 8 s (bands at 15 k-points) to 25 s (bands at 42 k-points) on 16 vCPUs, summing to 52 s.", "Together these used 2.7 vCPU-hours."]}}